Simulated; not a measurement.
{"formula": "Pd15AuBi4", "space_group": "P4/mmm", "property": "Bader charges", "method": {"name": "r²SCAN, with Bader's analysis of the density", "program": "our DFT code", "known_error": "In our tests on over 100 crystals, our DFT code's and VASP's mean charges of an element differed by 0.01 e in the median, and by about 0.3 e at most, in perchlorates, where our DFT code's match a calculation with all the electrons."}, "notes": ["Sites are numbered by element in the order of the structure's list, and are given only where an element's atoms differ by 0.05 e or more.", "A Bader charge is not an oxidation state: in a salt it's usually smaller, and in an alloy it also counts how the atoms share the space.", "Our own script averages the atoms' charges, and gives any maximum of the density on a bond between two like atoms of a non-metal or metalloid to those atoms.", "Electrons between the atoms, as in an electride, count as an atom's unless the density has a maximum there.", "The values leave out spin–orbit coupling."], "values": {"mean_charges_e": {"Pd": -0.17, "Au": -0.21, "Bi": 0.69}, "charges_of_unlike_sites_e": {"Pd1": 0.01, "Pd2": -0.21, "Pd3": -0.22, "Pd4": -0.22, "Pd5": -0.11, "Pd6": -0.2}, "mean_basin_volumes_Å3": {"Pd": 16.4, "Au": 17.9, "Bi": 18.6}}, "structure": {"cell": {"a": 4.081, "c": 20.3}, "sites": [["Pd", "1a", 0, 0, 0], ["Pd", "2e", 0, 0.5, 0.5], ["Pd", "2g", 0, 0, 0.2016], ["Pd", "2g", 0, 0, 0.4005], ["Pd", "4i", 0, 0.5, 0.0957], ["Pd", "4i", 0, 0.5, 0.2986], ["Au", "1c", 0.5, 0.5, 0], ["Bi", "2h", 0.5, 0.5, 0.1885], ["Bi", "2h", 0.5, 0.5, 0.3969]], "relaxed_in": "r²SCAN", "starting_structure": "a calculated one from the Alexandria database"}, "ground_state": {"method": "r²SCAN", "program": "our DFT code", "energy_above_hull_meV_per_atom": 5, "magnetic_order": "none"}, "run_times": {"this_property": ["Our DFT code, r²SCAN single point with Bader charges (20 atoms, 676 k-points): 83 s on 16 vCPUs (Intel Xeon)."]}}